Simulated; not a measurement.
{"material": "amorphous Si₆₄Al₃₆ oxide", "family": "silicate glasses and oxynitrides", "design": {"base": "Al", "second": "Si", "second_percent": 64, "third": null, "third_percent": 0, "fourth": null, "fourth_percent": 0, "nitrogen": 0}, "nominal_atomic_percent": {"Al": 12.77, "O": 64.54, "Si": 22.7}, "method": "One cell of this glass, which learned potentials quenched from the melt and DFT then relaxed. One cell's values scatter about the glass's. Springs kept the hot anions from pairing. So fast a quench leaves more disorder than a real glass has, and the composition may really crystallise or unmix. VASP then calculated the cells in r²SCAN+rVV10 at one k-point, without spin. A cell counts as relaxed if no force is over 0.15 eV/Å. A learned potential proposes how the ions follow a strain or a field, and directions in which it slides are pinned. That can leave one cell's modulus a fifth too high. The moduli are Voigt's averages, an upper bound. Neighbours are counted within 1.32 times the cation's usual distance to its three nearest anions, and their means are over the cations. The mean bond length averages each kind of bond's median. The formation energy is from the elements' crystals and molecules, whose runs had their own cutoff and k-meshes, with no correction. The electrons' responses are plain r²SCAN's. The spectrum is of independent electrons on a finer mesh, with the empty bands raised by HSE06's shift. Tauc's line is fitted where α is 30,000 to 200,000 per cm, and no gap is given where it ends well below the cells' lowest transitions. The index is at 633 nm, from ε∞ in a finite field, with that spectrum's dispersion.", "check_against_measurements": {"summary": "Against measurements on dense films and bulk glasses of oxides and oxynitrides, this method's mean error, and its root-mean-square error in a change, were: density 1% low and 5% (45 cases); Young's modulus 18% low and 21% (29 cases); index 1% high and 3% (34 cases); dielectric constant κ 3% low and 37% (76 cases); Tauc gap 13% low and 23% (31 cases, and 1 with no value). Over amorphous materials of all sorts, they were 1% high and 2% for 50 bond lengths, and 1% high and 13% for 53 coordination numbers. No formation energy or thermal conductivity was compared.", "properties": {"density": {"bar": "met", "least_change_taken_as_resolved": "12%"}, "Young's modulus": {"bar": "missed, with an error in a change of 21% (23% among films), against a bar of 11% and 64% for predicting no change", "least_change_taken_as_resolved": "26%"}, "refractive index": {"bar": "missed, with an error in a change of 4.1% among films, against a bar of 3.5% and 19% for predicting no change", "least_change_taken_as_resolved": "7%"}, "dielectric constant κ": {"bar": "missed, with an error in a change of 37% (45% among films), against a bar of 15% and 90% for predicting no change", "least_change_taken_as_resolved": "57%"}, "Tauc gap": {"bar": "missed, with an error in a change of 23%, against a bar of 9% and 39% for predicting no change", "least_change_taken_as_resolved": "26%"}, "mean bond length": {"bar": "missed, with an error in a change of 2.7% among films, against a bar of 2% and 22% for predicting no change", "least_change_taken_as_resolved": "4%"}, "mean coordination number": {"bar": "missed, with an error in a change of 13% (15% among films), against a bar of 10% and 69% for predicting no change", "least_change_taken_as_resolved": "17%"}}}, "atoms_in_the_cell": {"Al": 14, "O": 67, "Si": 23}, "density_g_per_cm3": 2.267, "youngs_modulus_gpa": 78.212, "mean_coordination": 4.0, "mean_bond_length_angstrom": 1.672, "formation_energy_ev_per_atom": -3.005, "bulk_modulus_gpa": 49.907, "shear_modulus_gpa": 31.567, "failures": [], "structure_from_the_learned_potential": {"cubic_cell_side_angstrom": 11.551, "positions_angstrom": {"Al": [[2.579, 8.647, 8.816], [6.985, 4.01, 7.891], [4.541, 9.422, 1.331], [0.867, 4.387, 6.745], [6.139, 11.231, 11.001], [1.483, 2.315, 0.003], [9.492, 7.612, 5.823], [6.463, 4.543, 2.792], [8.432, 1.649, 2.941], [9.749, 4.786, 7.012], [6.469, 8.576, 10.708], [2.944, 5.116, 4.669], [0.077, 4.55, 1.957], [7.852, 6.427, 0.852]], "O": [[6.147, 9.79, 1.994], [3.655, 9.962, 8.485], [1.786, 3.143, 10.102], [8.72, 10.163, 8.659], [0.207, 7.726, 0.348], [3.769, 1.991, 8.862], [2.812, 1.325, 0.491], [9.317, 2.094, 4.352], [5.682, 7.345, 5.401], [4.893, 0.371, 7.149], [5.273, 5.254, 1.828], [1.549, 5.878, 9.813], [10.188, 4.296, 1.151], [1.871, 3.257, 7.46], [6.271, 9.775, 7.63], [6.451, 9.731, 4.583], [3.598, 4.647, 8.858], [9.381, 0.351, 10.583], [10.909, 7.309, 9.482], [8.671, 7.861, 1.331], [7.844, 5.616, 2.465], [3.075, 6.265, 3.422], [6.117, 2.598, 7.929], [8.994, 5.879, 5.819], [4.203, 8.673, 3.627], [8.665, 3.994, 7.993], [8.399, 8.429, 6.792], [10.833, 8.563, 2.695], [4.283, 9.583, 6.027], [1.718, 7.827, 7.504], [6.288, 7.05, 0.182], [2.448, 3.547, 4.147], [8.876, 7.407, 4.012], [9.588, 4.611, 3.824], [9.254, 1.293, 1.531], [3.455, 10.677, 1.818], [1.952, 1.194, 2.938], [5.886, 0.524, 9.561], [6.22, 0.881, 0.708], [4.473, 1.436, 2.628], [4.47, 4.942, 5.423], [10.868, 3.726, 5.939], [7.223, 8.041, 9.253], [1.291, 9.115, 9.92], [11.183, 7.563, 5.858], [1.601, 5.697, 5.803], [7.588, 10.074, 10.991], [10.254, 9.483, 10.739], [3.664, 7.367, 9.379], [3.894, 5.602, 11.254], [2.025, 8.126, 4.911], [6.889, 5.142, 4.527], [5.163, 9.712, 11.192], [11.439, 1.674, 0.119], [6.856, 2.771, 2.614], [0.033, 3.192, 3.413], [8.598, 9.875, 3.104], [10.759, 4.76, 10.232], [7.051, 0.439, 3.182], [4.107, 7.734, 1.263], [8.335, 5.341, 11.185], [0.362, 6.15, 2.437], [1.816, 8.376, 2.356], [1.492, 3.483, 1.554], [9.106, 2.812, 10.911], [6.408, 5.435, 7.147], [11.289, 5.311, 7.811]], "Si": [[4.756, 10.323, 7.405], [7.648, 9.066, 8.064], [9.035, 10.393, 10.222], [3.199, 5.912, 9.801], [0.434, 7.682, 1.927], [9.249, 8.456, 2.676], [9.563, 4.317, 11.221], [5.986, 1.376, 2.17], [7.028, 10.276, 3.192], [11.502, 8.487, 10.477], [2.796, 7.831, 3.513], [8.467, 5.75, 4.116], [4.796, 6.396, 0.772], [3.154, 0.669, 1.895], [1.215, 7.401, 6.083], [1.638, 2.756, 3.055], [9.852, 1.522, 0.031], [2.756, 3.227, 8.831], [5.151, 8.823, 4.944], [0.012, 5.849, 9.397], [10.321, 3.322, 4.443], [5.189, 1.373, 8.401], [5.775, 5.768, 5.742]]}}, "structure_relaxed_by_dft": {"cubic_cell_side_angstrom": 11.536, "positions_angstrom": {"Al": [[2.588, 8.634, 8.813], [6.984, 4.018, 7.895], [4.532, 9.405, 1.334], [0.868, 4.379, 6.727], [6.123, 11.207, 10.991], [1.483, 2.329, 0.006], [9.484, 7.6, 5.805], [6.457, 4.536, 2.8], [8.415, 1.654, 2.952], [9.746, 4.787, 7.007], [6.445, 8.553, 10.699], [2.943, 5.105, 4.661], [0.058, 4.547, 1.967], [7.838, 6.411, 0.841]], "O": [[6.139, 9.769, 1.986], [3.652, 9.958, 8.477], [1.802, 3.158, 10.094], [8.707, 10.142, 8.658], [0.202, 7.684, 0.343], [3.77, 1.985, 8.852], [2.812, 1.338, 0.496], [9.299, 2.079, 4.369], [5.678, 7.338, 5.398], [4.899, 0.375, 7.132], [5.264, 5.237, 1.834], [1.555, 5.883, 9.798], [10.159, 4.311, 1.146], [1.881, 3.263, 7.448], [6.267, 9.762, 7.61], [6.447, 9.72, 4.576], [3.614, 4.648, 8.843], [9.364, 0.343, 10.587], [10.888, 7.298, 9.461], [8.651, 7.847, 1.322], [7.834, 5.609, 2.455], [3.076, 6.247, 3.407], [6.122, 2.603, 7.935], [8.993, 5.868, 5.803], [4.206, 8.659, 3.614], [8.662, 4.012, 8.004], [8.391, 8.408, 6.783], [10.822, 8.57, 2.675], [4.273, 9.575, 6.015], [1.755, 7.806, 7.491], [6.267, 7.028, 0.179], [2.428, 3.542, 4.147], [8.875, 7.403, 3.999], [9.569, 4.591, 3.806], [9.24, 1.308, 1.539], [3.454, 10.664, 1.825], [1.932, 1.187, 2.929], [5.883, 0.508, 9.544], [6.192, 0.879, 0.704], [4.46, 1.442, 2.637], [4.468, 4.928, 5.415], [10.859, 3.735, 5.929], [7.208, 8.027, 9.246], [1.29, 9.09, 9.906], [11.175, 7.562, 5.866], [1.605, 5.692, 5.793], [7.569, 10.048, 10.984], [10.239, 9.463, 10.738], [3.684, 7.363, 9.378], [3.871, 5.582, 11.251], [2.026, 8.112, 4.891], [6.882, 5.148, 4.524], [5.146, 9.692, 11.175], [11.425, 1.689, 0.107], [6.85, 2.77, 2.616], [0.023, 3.189, 3.399], [8.589, 9.87, 3.091], [10.753, 4.75, 10.217], [7.036, 0.437, 3.166], [4.095, 7.72, 1.264], [8.313, 5.338, 11.143], [0.338, 6.144, 2.467], [1.818, 8.363, 2.338], [1.479, 3.49, 1.547], [9.085, 2.808, 10.89], [6.397, 5.437, 7.154], [11.288, 5.308, 7.796]], "Si": [[4.751, 10.312, 7.39], [7.638, 9.046, 8.051], [9.019, 10.372, 10.223], [3.204, 5.905, 9.792], [0.431, 7.666, 1.926], [9.238, 8.452, 2.66], [9.545, 4.316, 11.195], [5.971, 1.38, 2.167], [7.019, 10.265, 3.184], [11.484, 8.465, 10.468], [2.8, 7.815, 3.494], [8.462, 5.745, 4.099], [4.782, 6.376, 0.78], [3.145, 0.671, 1.899], [1.225, 7.39, 6.073], [1.627, 2.752, 3.046], [9.836, 1.526, 0.039], [2.765, 3.227, 8.817], [5.146, 8.81, 4.935], [0.016, 5.839, 9.379], [10.302, 3.31, 4.441], [5.191, 1.372, 8.389], [5.769, 5.762, 5.739]]}}, "run_times": ["melt and quench on the learned potential PET-MAD-S 1.6 (with VASP's single points, to correct its pressure), 4 runs (96 to 104 atoms): 6,552 to 7,646 s each on 4 vCPUs (AMD EPYC).", "r²SCAN+rVV10 relaxation in VASP, 6 runs (96 to 104 atoms): 175 to 389 s each on 16 vCPUs (AMD EPYC, Intel Xeon).", "r²SCAN response to a field in VASP, 4 runs (96 to 104 atoms): 804 to 1,397 s each on 16 vCPUs (AMD EPYC, Intel Xeon).", "r²SCAN response to a field in VASP (again, by damped steps, as the Born charges had missed their sum rule), 3 runs (96 to 104 atoms): 1,145 to 2,626 s each on 16 vCPUs (AMD EPYC).", "r²SCAN+rVV10 force constants in VASP, 4 runs (96 to 104 atoms): 423 to 732 s each on 16 vCPUs (AMD EPYC, Intel Xeon).", "r²SCAN+rVV10 elastic constants in VASP, 6 runs (96 to 104 atoms): 600 to 1,135 s each on 16 vCPUs (AMD EPYC, Intel Xeon).", "HSE06 levels in VASP, 4 runs (96 to 104 atoms): 95 to 136 s each on 16 vCPUs (AMD EPYC).", "r²SCAN optical spectrum in VASP, 4 runs (96 to 104 atoms): 308 to 836 s each on 16 vCPUs (AMD EPYC).", "melt and quench on the learned potential PET-MAD-S 1.6, 2 runs (99 atoms): 3,842 to 4,016 s each on 4 vCPUs (AMD EPYC, Intel Xeon)."]}